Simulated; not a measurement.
{"formula": "FeNi5As", "space_group": "P4/mmm", "property": "Bader charges", "method": {"name": "r²SCAN, with Bader's analysis of the density", "program": "our DFT code", "known_error": "In our tests on over 100 crystals, our DFT code's and VASP's mean charges of an element differed by 0.01 e in the median, and by about 0.3 e at most, in perchlorates, where our DFT code's match a calculation with all the electrons."}, "notes": ["Sites are numbered by element in the order of the structure's list, and are given only where an element's atoms differ by 0.05 e or more.", "A Bader charge is not an oxidation state: in a salt it's usually smaller, and in an alloy it also counts how the atoms share the space.", "Our own script averages the atoms' charges, and gives any maximum of the density on a bond between two like atoms of a non-metal or metalloid to those atoms.", "Electrons between the atoms, as in an electride, count as an atom's unless the density has a maximum there.", "The remaining notes are on the crystal's structure and ground state.", "r²SCAN puts the magnetic metals Cr, Fe and Co too low in energy beside many of their compounds, so one that has been made can seem unstable, most of all where that element is among its competing phases.", "r²SCAN can give a metal moments that are too large, or that the real one lacks, and can choose the wrong order."], "structure": {"cell": {"a": 3.594, "c": 6.433}, "sites": [["Fe", "1a", 0, 0, 0], ["Ni", "1c", 0.5, 0.5, 0], ["Ni", "4i", 0, 0.5, 0.2659], ["As", "1d", 0.5, 0.5, 0.5]], "relaxed_in": "r²SCAN", "starting_structure": "a calculated one from the Alexandria database"}, "values": {"mean_charges_e": {"Fe": 0.57, "Ni": -0.06, "As": -0.26}, "charges_of_unlike_sites_e": {"Ni1": -0.14, "Ni2": -0.04}, "mean_basin_volumes_Å3": {"Fe": 10.3, "Ni": 11.5, "As": 15.4}}, "ground_state": {"method": "r²SCAN", "program": "our DFT code", "energy_above_hull_meV_per_atom": 43, "magnetic_order": "antiferromagnetic"}, "run_times": {"this_property": ["Our DFT code, r²SCAN single point with Bader charges (14 atoms, 512 k-points, spin-polarised): 39 s on 16 vCPUs (AMD EPYC)."]}}